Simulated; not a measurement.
{"material": "amorphous Hf₀.₈Si₀.₂O₂ on Ge", "family": "amorphous insulators on silicon, germanium and other cubic channels", "design": {"channel": "Ge", "host": "Hf", "guest": "Si", "share": 0.2, "nitrogen": 0}, "what": "one periodic stack of amorphous Hf₀.₈Si₀.₂O₂ and Ge(001), with two interfaces", "formula": "Hf32Ge88O96Si8", "method": "A stack is periodic, with two abrupt interfaces on Ge(001), and has no native oxide, interlayer, hydrogen or fixed charge. The insulator has just enough extra anions to take the electrons of the faces' cut bonds. The insulator was melted and quenched between the faces by the learned potential PET-MAD, with every mass set to 25 u, under restraints that keep the channel whole, its back bonds free of anions, the anions apart and the film unpolarised. Then r²SCAN relaxed it for up to about eight steps at one k-point, with the channel's inner planes held, and lined up the two sides by the potentials at their atoms. The insulator's edges are medians over 6 cells of the glass alone, which PET-MAD quenched and r²SCAN relaxed. They are from PBE0 with 1/ε∞ of exact exchange, in one snapshot of PET-MAD's zero-point and 300 K vibrations. The channel's edges are HSE06's at r²SCAN's lattice, with the valence edge raised as spin–orbit coupling raises r²SCAN's. The code is our DFT code, but for the channel's lattice and spin–orbit shift and the glass's ε∞, which are VASP's.", "check_against_measurements": {"summary": "This method failed its check, against internal photoemission from one group on 12 channels and photoemission from seven groups on silicon. Between channels, a change in the insulator's conduction edge over the channel's valence edge was 0.68 eV off (root mean square), where 0.5 was allowed and predicting no change gives 0.70. A change of insulator was 0.69 eV off for electrons, against 0.64, and 0.87 for holes, against 0.92. Without silica, both were about twice as far off as predicting no change. Against internal photoemission, the conduction edges of insulators other than silica lay 0.5 eV too low on silicon, on average, and 0.5 eV too high on germanium. Barriers for holes were 0.7 eV too high on average, and Al₂O₃'s and HfO₂'s on silicon 0.9 to 2.3 eV too high. Nine of the alloy channels weren't compared, SiGe among them. The channel's gap, which the barrier for electrons subtracts, is unchecked, as are the density, the permittivity and the bonds.", "properties": {}}, "caveats": ["The potential feels no long-range field, and it sets where the ions near the interface end up, and so the interface's dipole. Melting eight pairs again in r²SCAN moved their mean barriers by up to 0.7 eV, and the standard errors leave that out.", "A stack has a gap if r²SCAN gives it over 0.3 eV at its one k-point. The others are averaged in, and the mean is unsound if they are the majority.", "By our own rule, a cell is partly crystallised if its cations' strongest Bragg peak is over half a perfect crystal's. Glassy ones have 0.15 to 0.4 of it, and some lie between.", "The hybrid's gaps of these glasses can miss those of real films by about 2 eV either way. Silica's is 9.9 eV against a measured 8.9 (Afanas'ev and Stesmans, 2000)."], "against_photoemission": "This very pair wasn't compared. In the check's HfO₂ on Ge, the insulator's conduction edge over the channel's valence edge is 0.52 eV above one group's measured value, and the barrier for holes is within 0.1 eV of what follows from that group's gap of the insulator. This design may miss by another amount.", "this_stack": {"electron_barrier_ev": 2.803, "hole_barrier_ev": 3.175, "r2scan_gap_at_one_k_point_ev": 0.683}, "mean_of_all_stacks": {"electron_barrier_ev": 2.839, "hole_barrier_ev": 3.141, "percent_with_a_gap": 90.0}, "partly_crystallised": false, "strongest_bragg_peak_of_the_cations": 0.257, "mean_atom_of_the_channel_faces": {"bonds_to_insulator_anions": 2.125, "bonds_to_insulator_cations": 0.0, "bonds_along_the_face": 0.0, "share_with_under_four_bonds": 0.0}, "largest_force_left_ev_angstrom": 0.102, "quench_ps": 13.8, "structure_from_learned_potential": {"lattice_angstrom": [[11.361, 0.0, 0.0], [0.0, 11.361, 0.0], [0.0, 0.0, 31.922]], "sites_fractional": [["Ge", 0.0179, 0.0054, 0.4431], ["Ge", 0.2236, 0.221, 0.455], ["Ge", 0.0056, 0.5352, 0.454], ["Ge", 0.2184, 0.7462, 0.4437], ["Ge", 0.515, 0.019, 0.4452], ["Ge", 0.7243, 0.2272, 0.4454], ["Ge", 0.5195, 0.5228, 0.4441], ["Ge", 0.7381, 0.7281, 0.4428], ["Ge", 0.1186, 0.3802, 0.4113], ["Ge", 0.3699, 0.1271, 0.4034], ["Ge", 0.1247, 0.8792, 0.3943], ["Ge", 0.3677, 0.6275, 0.4039], ["Ge", 0.6244, 0.3749, 0.4012], ["Ge", 0.8727, 0.1234, 0.403], ["Ge", 0.6279, 0.878, 0.4024], ["Ge", 0.8777, 0.6219, 0.3988], ["Ge", 0.0004, 0.2536, 0.3603], ["Ge", 0.2547, 0.0038, 0.3549], ["Ge", 0.9971, 0.7497, 0.3545], ["Ge", 0.2457, 0.496, 0.3601], ["Ge", 0.4959, 0.2519, 0.3576], ["Ge", 0.752, 0.9993, 0.3569], ["Ge", 0.498, 0.7516, 0.3584], ["Ge", 0.7505, 0.4968, 0.3561], ["Ge", 0.125, 0.125, 0.3114], ["Ge", 0.375, 0.375, 0.3114], ["Ge", 0.125, 0.625, 0.3114], ["Ge", 0.375, 0.875, 0.3114], ["Ge", 0.625, 0.125, 0.3114], ["Ge", 0.875, 0.375, 0.3114], ["Ge", 0.625, 0.625, 0.3114], ["Ge", 0.875, 0.875, 0.3114], ["Ge", 0.0, 0.0, 0.2669], ["Ge", 0.25, 0.25, 0.2669], ["Ge", 0.0, 0.5, 0.2669], ["Ge", 0.25, 0.75, 0.2669], ["Ge", 0.5, 0.0, 0.2669], ["Ge", 0.75, 0.25, 0.2669], ["Ge", 0.5, 0.5, 0.2669], ["Ge", 0.75, 0.75, 0.2669], ["Ge", 0.125, 0.375, 0.2224], ["Ge", 0.375, 0.125, 0.2224], ["Ge", 0.125, 0.875, 0.2224], ["Ge", 0.375, 0.625, 0.2224], ["Ge", 0.625, 0.375, 0.2224], ["Ge", 0.875, 0.125, 0.2224], ["Ge", 0.625, 0.875, 0.2224], ["Ge", 0.875, 0.625, 0.2224], ["Ge", 0.0, 0.25, 0.1779], ["Ge", 0.25, 0.0, 0.1779], ["Ge", 0.0, 0.75, 0.1779], ["Ge", 0.25, 0.5, 0.1779], ["Ge", 0.5, 0.25, 0.1779], ["Ge", 0.75, 0.0, 0.1779], ["Ge", 0.5, 0.75, 0.1779], ["Ge", 0.75, 0.5, 0.1779], ["Ge", 0.125, 0.125, 0.1335], ["Ge", 0.375, 0.375, 0.1335], ["Ge", 0.125, 0.625, 0.1335], ["Ge", 0.375, 0.875, 0.1335], ["Ge", 0.625, 0.125, 0.1335], ["Ge", 0.875, 0.375, 0.1335], ["Ge", 0.625, 0.625, 0.1335], ["Ge", 0.875, 0.875, 0.1335], ["Ge", 0.002, 0.0005, 0.0862], ["Ge", 0.2558, 0.2476, 0.0875], ["Ge", 0.0032, 0.5001, 0.0879], ["Ge", 0.2475, 0.7551, 0.088], ["Ge", 0.5037, 0.9998, 0.0884], ["Ge", 0.7601, 0.2435, 0.0925], ["Ge", 0.504, 0.4993, 0.0874], ["Ge", 0.755, 0.7456, 0.087], ["Ge", 0.1275, 0.3702, 0.0437], ["Ge", 0.3964, 0.1381, 0.0428], ["Ge", 0.1265, 0.8774, 0.0395], ["Ge", 0.3806, 0.636, 0.0449], ["Ge", 0.6528, 0.3765, 0.0499], ["Ge", 0.8913, 0.1453, 0.0439], ["Ge", 0.6281, 0.8735, 0.0437], ["Ge", 0.903, 0.6441, 0.0418], ["Ge", 0.0011, 0.2775, 0.9848], ["Ge", 0.279, 0.9965, 0.0032], ["Ge", 0.0435, 0.7414, 0.9794], ["Ge", 0.2429, 0.5168, 0.0042], ["Ge", 0.5574, 0.2486, 0.9997], ["Ge", 0.7466, 0.0243, 0.0094], ["Ge", 0.4816, 0.7772, 0.9959], ["Ge", 0.7877, 0.4951, 0.0059], ["O", 0.5581, 0.9341, 0.8266], ["O", 0.6273, 0.4831, 0.8936], ["O", 0.0695, 0.9761, 0.5559], ["Hf", 0.6309, 0.5566, 0.8321], ["Hf", 0.0446, 0.5958, 0.728], ["O", 0.5651, 0.3484, 0.955], ["O", 0.6175, 0.2888, 0.7591], ["O", 0.268, 0.2133, 0.787], ["O", 0.932, 0.071, 0.8666], ["O", 0.9259, 0.6596, 0.9428], ["O", 0.7804, 0.2779, 0.4917], ["Hf", 0.2574, 0.6118, 0.5902], ["O", 0.583, 0.7542, 0.6353], ["O", 0.2646, 0.4632, 0.5597], ["Si", 0.558, 0.4899, 0.5394], ["Hf", 0.577, 0.2948, 0.6218], ["Si", 0.8658, 0.6925, 0.8962], ["O", 0.5169, 0.7097, 0.8476], ["Si", 0.1026, 0.0645, 0.7155], ["O", 0.2604, 0.2358, 0.5108], ["O", 0.7511, 0.6539, 0.8061], ["O", 0.2408, 0.7612, 0.5593], ["O", 0.9368, 0.5573, 0.6832], ["O", 0.519, 0.6064, 0.5661], ["Si", 0.4289, 0.5233, 0.6585], ["O", 0.7259, 0.2762, 0.5906], ["Hf", 0.8382, 0.6261, 0.5394], ["O", 0.2036, 0.0007, 0.8744], ["O", 0.9267, 0.5736, 0.8733], ["O", 0.4347, 0.5959, 0.7031], ["Si", 0.688, 0.2573, 0.8002], ["O", 0.174, 0.5125, 0.8879], ["O", 0.4828, 0.4778, 0.4954], ["O", 0.6995, 0.4849, 0.5345], ["Si", 0.5871, 0.7273, 0.5849], ["Hf", 0.2347, 0.0469, 0.8106], ["O", 0.4674, 0.9586, 0.9105], ["Hf", 0.5815, 0.8394, 0.8902], ["O", 0.1901, 0.9861, 0.7461], ["O", 0.1041, 0.699, 0.8241], ["O", 0.9981, 0.3702, 0.8744], ["Hf", 0.3656, 0.889, 0.5366], ["O", 0.2757, 0.7494, 0.878], ["O", 0.6708, 0.5611, 0.9782], ["Hf", 0.2844, 0.3757, 0.9125], ["O", 0.3365, 0.6948, 0.7899], ["O", 0.1084, 0.6538, 0.4699], ["Si", 0.5141, 0.0687, 0.815], ["O", 0.3826, 0.6454, 0.6329], ["O", 0.4843, 0.5313, 0.7997], ["O", 0.4472, 0.9702, 0.4902], ["O", 0.0655, 0.3636, 0.7915], ["O", 0.8055, 0.1798, 0.796], ["O", 0.0912, 0.8242, 0.9362], ["O", 0.6432, 0.1238, 0.9833], ["Hf", 0.3361, 0.6111, 0.8491], ["O", 0.8363, 0.8948, 0.7957], ["O", 0.8915, 0.48, 0.5819], ["O", 0.1189, 0.6025, 0.6236], ["Hf", 0.1248, 0.8347, 0.8744], ["Hf", 0.1121, 0.1383, 0.5448], ["O", 0.2572, 0.0825, 0.9582], ["Hf", 0.5999, 0.3012, 0.8893], ["O", 0.3756, 0.9259, 0.6548], ["Hf", 0.3328, 0.3061, 0.5642], ["O", 0.124, 0.3585, 0.9474], ["O", 0.7099, 0.9495, 0.8903], ["O", 0.613, 0.641, 0.456], ["Hf", 0.9085, 0.7405, 0.8043], ["O", 0.5801, 0.2147, 0.6761], ["Hf", 0.4813, 0.2241, 0.7254], ["O", 0.1242, 0.5946, 0.9731], ["O", 0.0855, 0.9192, 0.8145], ["O", 0.3817, 0.3734, 0.7293], ["O", 0.2382, 0.8429, 0.4874], ["O", 0.2093, 0.677, 0.7286], ["O", 0.9756, 0.2371, 0.5487], ["O", 0.1175, 0.2122, 0.7284], ["Hf", 0.2241, 0.3317, 0.6864], ["O", 0.4286, 0.2472, 0.9041], ["O", 0.7259, 0.7066, 0.8944], ["O", 0.6138, 0.1286, 0.4632], ["Hf", 0.9964, 0.4872, 0.6318], ["Si", 0.1336, 0.2495, 0.7784], ["Hf", 0.0665, 0.5008, 0.829], ["Hf", 0.5315, 0.5301, 0.9429], ["O", 0.4071, 0.4942, 0.8902], ["O", 0.4925, 0.0826, 0.7657], ["O", 0.8305, 0.9705, 0.9673], ["O", 0.5044, 0.3749, 0.5641], ["O", 0.8075, 0.7304, 0.4906], ["O", 0.9343, 0.7952, 0.8698], ["O", 0.2169, 0.2312, 0.8831], ["Hf", 0.0198, 0.4959, 0.925], ["O", 0.5077, 0.8285, 0.5631], ["O", 0.3278, 0.9017, 0.797], ["O", 0.9836, 0.7099, 0.5544], ["O", 0.5993, 0.1754, 0.8332], ["O", 0.4285, 0.2025, 0.6062], ["O", 0.6856, 0.3732, 0.8316], ["Hf", 0.8298, 0.3381, 0.5468], ["O", 0.7313, 0.2128, 0.9075], ["O", 0.305, 0.0121, 0.5716], ["O", 0.2417, 0.5015, 0.8104], ["O", 0.5479, 0.4581, 0.6454], ["Hf", 0.3321, 0.5327, 0.7531], ["Hf", 0.8152, 0.0626, 0.9139], ["Hf", 0.3463, 0.0808, 0.904], ["O", 0.0817, 0.3512, 0.6517], ["O", 0.334, 0.1872, 0.6839], ["Hf", 0.3002, 0.0741, 0.6337], ["O", 0.9833, 0.899, 0.4798], ["O", 0.3197, 0.4358, 0.647], ["O", 0.0724, 0.1512, 0.8116], ["Hf", 0.9187, 0.043, 0.796], ["O", 0.3508, 0.4607, 0.9668], ["O", 0.5104, 0.8142, 0.7312], ["Hf", 0.1791, 0.8033, 0.7725], ["Hf", 0.4539, 0.7822, 0.6734], ["O", 0.1745, 0.4631, 0.7259], ["O", 0.9273, 0.4981, 0.499], ["O", 0.1132, 0.1111, 0.4733], ["Hf", 0.079, 0.8257, 0.5265], ["O", 0.3922, 0.0881, 0.8403], ["O", 0.7225, 0.7136, 0.5734], ["O", 0.1428, 0.0546, 0.6673], ["O", 0.3629, 0.8724, 0.9855], ["O", 0.9736, 0.0433, 0.736], ["Hf", 0.4749, 0.8094, 0.79], ["O", 0.963, 0.5635, 0.7822], ["O", 0.2043, 0.2093, 0.5928], ["Hf", 0.0453, 0.2057, 0.8816], ["O", 0.0097, 0.7647, 0.75], ["O", 0.9745, 0.1802, 0.9401], ["O", 0.9055, 0.4117, 0.9708], ["O", 0.5122, 0.7172, 0.9436]]}, "structure_after_r2scan": {"lattice_angstrom": [[11.361, 0.0, 0.0], [0.0, 11.361, 0.0], [0.0, 0.0, 31.922]], "sites_fractional": [["Ge", 0.0116, 0.9974, 0.4403], ["Ge", 0.2174, 0.2124, 0.4536], ["Ge", 0.0024, 0.5323, 0.4509], ["Ge", 0.2158, 0.7417, 0.4407], ["Ge", 0.511, 0.0136, 0.4445], ["Ge", 0.7201, 0.2214, 0.4443], ["Ge", 0.5163, 0.5177, 0.4425], ["Ge", 0.7325, 0.7241, 0.4415], ["Ge", 0.1171, 0.376, 0.411], ["Ge", 0.3663, 0.1217, 0.4034], ["Ge", 0.1234, 0.8767, 0.3926], ["Ge", 0.3656, 0.6222, 0.4029], ["Ge", 0.6242, 0.3721, 0.401], ["Ge", 0.868, 0.1191, 0.4022], ["Ge", 0.6259, 0.876, 0.4022], ["Ge", 0.8739, 0.6221, 0.3978], ["Ge", 0.998, 0.2503, 0.3597], ["Ge", 0.2532, 0.0021, 0.3537], ["Ge", 0.9948, 0.7478, 0.3534], ["Ge", 0.2436, 0.4931, 0.3588], ["Ge", 0.4939, 0.2496, 0.3573], ["Ge", 0.7488, 0.9965, 0.3556], ["Ge", 0.4966, 0.7495, 0.358], ["Ge", 0.7488, 0.4952, 0.3552], ["Ge", 0.125, 0.125, 0.3114], ["Ge", 0.375, 0.375, 0.3114], ["Ge", 0.125, 0.625, 0.3114], ["Ge", 0.375, 0.875, 0.3114], ["Ge", 0.625, 0.125, 0.3114], ["Ge", 0.875, 0.375, 0.3114], ["Ge", 0.625, 0.625, 0.3114], ["Ge", 0.875, 0.875, 0.3114], ["Ge", 0.0, 0.0, 0.2669], ["Ge", 0.25, 0.25, 0.2669], ["Ge", 0.0, 0.5, 0.2669], ["Ge", 0.25, 0.75, 0.2669], ["Ge", 0.5, 0.0, 0.2669], ["Ge", 0.75, 0.25, 0.2669], ["Ge", 0.5, 0.5, 0.2669], ["Ge", 0.75, 0.75, 0.2669], ["Ge", 0.125, 0.375, 0.2224], ["Ge", 0.375, 0.125, 0.2224], ["Ge", 0.125, 0.875, 0.2224], ["Ge", 0.375, 0.625, 0.2224], ["Ge", 0.625, 0.375, 0.2224], ["Ge", 0.875, 0.125, 0.2224], ["Ge", 0.625, 0.875, 0.2224], ["Ge", 0.875, 0.625, 0.2224], ["Ge", 0.0, 0.25, 0.1779], ["Ge", 0.25, 0.0, 0.1779], ["Ge", 0.0, 0.75, 0.1779], ["Ge", 0.25, 0.5, 0.1779], ["Ge", 0.5, 0.25, 0.1779], ["Ge", 0.75, 0.0, 0.1779], ["Ge", 0.5, 0.75, 0.1779], ["Ge", 0.75, 0.5, 0.1779], ["Ge", 0.125, 0.125, 0.1335], ["Ge", 0.375, 0.375, 0.1335], ["Ge", 0.125, 0.625, 0.1335], ["Ge", 0.375, 0.875, 0.1335], ["Ge", 0.625, 0.125, 0.1335], ["Ge", 0.875, 0.375, 0.1335], ["Ge", 0.625, 0.625, 0.1335], ["Ge", 0.875, 0.875, 0.1335], ["Ge", 0.0019, 0.9987, 0.0864], ["Ge", 0.253, 0.2489, 0.0877], ["Ge", 0.0001, 0.5009, 0.0875], ["Ge", 0.2456, 0.7556, 0.088], ["Ge", 0.5012, 0.0002, 0.0886], ["Ge", 0.7588, 0.2447, 0.0922], ["Ge", 0.5011, 0.4996, 0.0878], ["Ge", 0.7524, 0.747, 0.0869], ["Ge", 0.1199, 0.3665, 0.0429], ["Ge", 0.3889, 0.135, 0.0426], ["Ge", 0.1215, 0.8726, 0.0382], ["Ge", 0.3724, 0.6304, 0.0442], ["Ge", 0.6424, 0.3717, 0.0495], ["Ge", 0.8851, 0.1379, 0.0435], ["Ge", 0.6208, 0.8693, 0.0433], ["Ge", 0.8896, 0.6364, 0.0399], ["Ge", 0.9912, 0.2689, 0.9843], ["Ge", 0.2733, 0.9921, 0.004], ["Ge", 0.0252, 0.7331, 0.9808], ["Ge", 0.2307, 0.5139, 0.0035], ["Ge", 0.5491, 0.2418, 0.9998], ["Ge", 0.7386, 0.0192, 0.01], ["Ge", 0.4721, 0.7705, 0.9966], ["Ge", 0.7731, 0.487, 0.0047], ["O", 0.5372, 0.9182, 0.8262], ["O", 0.6007, 0.4694, 0.8912], ["O", 0.0655, 0.9611, 0.5524], ["Hf", 0.6049, 0.5405, 0.8294], ["Hf", 0.0297, 0.5739, 0.7291], ["O", 0.5486, 0.3384, 0.9542], ["O", 0.5982, 0.269, 0.7581], ["O", 0.2441, 0.1992, 0.7856], ["O", 0.913, 0.0501, 0.8663], ["O", 0.9073, 0.6449, 0.9416], ["O", 0.7792, 0.265, 0.491], ["Hf", 0.2486, 0.5956, 0.5859], ["O", 0.5688, 0.7326, 0.6349], ["O", 0.2578, 0.4458, 0.5568], ["Si", 0.5502, 0.4709, 0.5381], ["Hf", 0.565, 0.2746, 0.6212], ["Si", 0.8447, 0.6727, 0.8952], ["O", 0.4946, 0.6931, 0.8464], ["Si", 0.0836, 0.0458, 0.7138], ["O", 0.2542, 0.2213, 0.5093], ["O", 0.7245, 0.6384, 0.8027], ["O", 0.2336, 0.7435, 0.5542], ["O", 0.9285, 0.5454, 0.6819], ["O", 0.5109, 0.584, 0.5664], ["Si", 0.4121, 0.5013, 0.6569], ["O", 0.7157, 0.258, 0.5908], ["Hf", 0.8309, 0.6126, 0.5371], ["O", 0.1731, 0.0007, 0.8737], ["O", 0.9028, 0.5511, 0.8734], ["O", 0.4122, 0.5738, 0.7015], ["Si", 0.6676, 0.2395, 0.7996], ["O", 0.152, 0.505, 0.8875], ["O", 0.478, 0.4692, 0.4934], ["O", 0.6919, 0.4668, 0.5326], ["Si", 0.5778, 0.706, 0.5844], ["Hf", 0.214, 0.0319, 0.8082], ["O", 0.4441, 0.9483, 0.9075], ["Hf", 0.5576, 0.8261, 0.8894], ["O", 0.171, 0.9702, 0.7454], ["O", 0.1055, 0.6826, 0.827], ["O", 0.9874, 0.3501, 0.8742], ["Hf", 0.3615, 0.8738, 0.5343], ["O", 0.2529, 0.753, 0.8825], ["O", 0.6586, 0.5478, 0.9745], ["Hf", 0.2677, 0.3695, 0.912], ["O", 0.3194, 0.6752, 0.7908], ["O", 0.1038, 0.6518, 0.4673], ["Si", 0.4927, 0.0521, 0.8144], ["O", 0.3677, 0.6239, 0.631], ["O", 0.473, 0.5098, 0.7928], ["O", 0.449, 0.9586, 0.4898], ["O", 0.0394, 0.3476, 0.7879], ["O", 0.7855, 0.1619, 0.7957], ["O", 0.0587, 0.8194, 0.9364], ["O", 0.6366, 0.1193, 0.9833], ["Hf", 0.2903, 0.61, 0.8512], ["O", 0.8106, 0.8796, 0.7939], ["O", 0.8842, 0.4656, 0.5794], ["O", 0.1101, 0.5849, 0.6192], ["Hf", 0.099, 0.8299, 0.8752], ["Hf", 0.1013, 0.1245, 0.5421], ["O", 0.2449, 0.0737, 0.9581], ["Hf", 0.583, 0.2877, 0.8887], ["O", 0.3589, 0.9031, 0.6542], ["Hf", 0.3233, 0.2878, 0.5638], ["O", 0.1116, 0.3546, 0.9492], ["O", 0.6867, 0.9355, 0.8935], ["O", 0.6039, 0.6409, 0.4534], ["Hf", 0.8788, 0.7244, 0.8025], ["O", 0.5662, 0.1946, 0.6754], ["Hf", 0.4643, 0.2036, 0.7237], ["O", 0.1118, 0.5901, 0.9721], ["O", 0.0628, 0.9044, 0.8137], ["O", 0.365, 0.3522, 0.7278], ["O", 0.2362, 0.8377, 0.4842], ["O", 0.19, 0.6592, 0.7293], ["O", 0.9654, 0.2216, 0.5482], ["O", 0.0972, 0.1938, 0.7261], ["Hf", 0.2084, 0.313, 0.6849], ["O", 0.4118, 0.238, 0.9028], ["O", 0.7058, 0.6914, 0.8923], ["O", 0.6049, 0.1282, 0.4616], ["Hf", 0.9859, 0.4745, 0.6302], ["Si", 0.1096, 0.2335, 0.776], ["Hf", 0.0452, 0.4773, 0.8289], ["Hf", 0.514, 0.5213, 0.9413], ["O", 0.3804, 0.4941, 0.8888], ["O", 0.4715, 0.0637, 0.765], ["O", 0.8202, 0.9641, 0.9675], ["O", 0.4961, 0.3538, 0.5615], ["O", 0.7974, 0.7228, 0.4902], ["O", 0.9146, 0.7717, 0.8668], ["O", 0.2005, 0.2241, 0.8838], ["Hf", 0.0011, 0.4853, 0.9255], ["O", 0.4991, 0.8055, 0.5613], ["O", 0.3069, 0.8838, 0.7971], ["O", 0.9755, 0.6983, 0.5513], ["O", 0.5786, 0.1581, 0.8326], ["O", 0.4177, 0.1831, 0.6058], ["O", 0.6656, 0.356, 0.8305], ["Hf", 0.8186, 0.3209, 0.5475], ["O", 0.7159, 0.2007, 0.9063], ["O", 0.3019, 0.9922, 0.5711], ["O", 0.2194, 0.4822, 0.81], ["O", 0.5328, 0.4375, 0.6446], ["Hf", 0.3196, 0.5101, 0.7541], ["Hf", 0.7967, 0.0493, 0.9137], ["Hf", 0.3255, 0.0737, 0.9027], ["O", 0.0684, 0.3364, 0.6492], ["O", 0.3175, 0.1665, 0.6825], ["Hf", 0.2864, 0.0529, 0.6324], ["O", 0.9786, 0.8886, 0.4764], ["O", 0.3061, 0.4115, 0.6443], ["O", 0.05, 0.1364, 0.8097], ["Hf", 0.8986, 0.0248, 0.7946], ["O", 0.3367, 0.4548, 0.9659], ["O", 0.4889, 0.7906, 0.7308], ["Hf", 0.1602, 0.7838, 0.773], ["Hf", 0.4378, 0.7589, 0.6723], ["O", 0.1592, 0.4432, 0.7246], ["O", 0.9214, 0.4938, 0.4948], ["O", 0.1033, 0.1054, 0.4707], ["Hf", 0.0731, 0.8106, 0.5229], ["O", 0.3695, 0.0738, 0.8387], ["O", 0.7136, 0.6929, 0.5731], ["O", 0.1263, 0.034, 0.6659], ["O", 0.3604, 0.8718, 0.9857], ["O", 0.9547, 0.0244, 0.7349], ["Hf", 0.4546, 0.7915, 0.7896], ["O", 0.9448, 0.5497, 0.7842], ["O", 0.1939, 0.1885, 0.591], ["Hf", 0.0317, 0.1834, 0.8804], ["O", 0.991, 0.7443, 0.7516], ["O", 0.9638, 0.1717, 0.9393], ["O", 0.8897, 0.4008, 0.9709], ["O", 0.4995, 0.71, 0.9439]]}, "definitions": "The barrier for holes is the channel's valence edge less the insulator's, and that for electrons is the insulator's conduction edge less the channel's. By our own rule, the glass's valence edge passes over one filled level for every 20 anions, which in oxides usually puts it 0.2 to 0.7 eV under the highest, and with nitrogen can put it further. Its conduction edge passes over up to as many empty levels that are spread over fewer than ten atoms.", "run_times": ["r²SCAN and HSE06 on the channel's crystal in our DFT code (8 atoms): 44 s on 16 vCPUs (Intel Xeon).", "melt, quench and vibrations of the glass with PET-MAD, 6 runs (105 atoms): 2,193 to 2,435 s each on 4 vCPUs (AMD EPYC).", "r²SCAN relaxation of the glass in our DFT code, 6 runs (105 atoms): 224 to 977 s each on 16 vCPUs (AMD EPYC, Intel Xeon).", "levels of the glass in our DFT code, once with HSE06 and twice with dielectric-dependent PBE0, 6 runs (105 atoms): 405 to 776 s each on 16 vCPUs (AMD EPYC, Intel Xeon).", "melt and quench of the insulator on the channel with PET-MAD, 10 runs (224 atoms): 587 to 1,553 s each on 16 vCPUs (AMD EPYC, Intel Xeon).", "r²SCAN relaxation of the stack in our DFT code, 10 runs (224 atoms): 301 to 826 s each on 16 vCPUs (AMD EPYC, Intel Xeon)."]}